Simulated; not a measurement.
{"formula": "C16H28O2S2Si4", "space_group": "P-1", "property": "electric field gradients and quadrupole couplings", "method": {"name": "r²SCAN+rVV10", "program": "dft", "known_error": "In our tests on 74 crystals, 83 quadrupole couplings of various elements lay typically 10% from the measured ones, and within 25% four times in five, though small ones can be far off."}, "notes": ["The gradients are for atoms at rest. Vzz is the tensor's principal value of largest size. A coupling is the size of eQVzz/h, for the isotope's tabulated quadrupole moment Q (Stone, IAEA, INDC(NDS)-0833, 2021). A site's number counts its element's sites in the structure's order.", "Our tests had no ²H. Where water or a CH₃, NH₃ or NH₄ group turns, a measured coupling is an average, and can be far smaller.", "The remaining notes are on the crystal's structure and ground state.", "In a crystal of molecules, the gap in r²SCAN+rVV10 was typically 35 to 45% narrower than by G₀W₀ in our tests."], "values": {"sites": {"H1": {"Vzz_1e21_V_per_m2": 2.83, "asymmetry": 0.03, "isotope": "2H", "quadrupole_coupling_size_MHz": 0.195, "highest_NQR_line_MHz": 0.148}, "H2": {"Vzz_1e21_V_per_m2": 2.9, "asymmetry": 0.06, "isotope": "2H", "quadrupole_coupling_size_MHz": 0.2, "highest_NQR_line_MHz": 0.153}, "H3": {"Vzz_1e21_V_per_m2": 2.91, "asymmetry": 0.05, "isotope": "2H", "quadrupole_coupling_size_MHz": 0.201, "highest_NQR_line_MHz": 0.153}, "H4": {"Vzz_1e21_V_per_m2": 2.88, "asymmetry": 0.02, "isotope": "2H", "quadrupole_coupling_size_MHz": 0.199, "highest_NQR_line_MHz": 0.15}, "H5": {"Vzz_1e21_V_per_m2": 2.86, "asymmetry": 0.03, "isotope": "2H", "quadrupole_coupling_size_MHz": 0.198, "highest_NQR_line_MHz": 0.15}, "H6": {"Vzz_1e21_V_per_m2": 2.84, "asymmetry": 0.03, "isotope": "2H", "quadrupole_coupling_size_MHz": 0.196, "highest_NQR_line_MHz": 0.149}, "H7": {"Vzz_1e21_V_per_m2": 2.86, "asymmetry": 0.03, "isotope": "2H", "quadrupole_coupling_size_MHz": 0.198, "highest_NQR_line_MHz": 0.15}, "H8": {"Vzz_1e21_V_per_m2": 2.86, "asymmetry": 0.03, "isotope": "2H", "quadrupole_coupling_size_MHz": 0.198, "highest_NQR_line_MHz": 0.15}, "H9": {"Vzz_1e21_V_per_m2": 2.86, "asymmetry": 0.03, "isotope": "2H", "quadrupole_coupling_size_MHz": 0.197, "highest_NQR_line_MHz": 0.149}, "H10": {"Vzz_1e21_V_per_m2": 2.85, "asymmetry": 0.03, "isotope": "2H", "quadrupole_coupling_size_MHz": 0.197, "highest_NQR_line_MHz": 0.149}, "H11": {"Vzz_1e21_V_per_m2": 2.87, "asymmetry": 0.03, "isotope": "2H", "quadrupole_coupling_size_MHz": 0.199, "highest_NQR_line_MHz": 0.15}, "H12": {"Vzz_1e21_V_per_m2": 2.88, "asymmetry": 0.03, "isotope": "2H", "quadrupole_coupling_size_MHz": 0.199, "highest_NQR_line_MHz": 0.151}, "H13": {"Vzz_1e21_V_per_m2": 2.83, "asymmetry": 0.04, "isotope": "2H", "quadrupole_coupling_size_MHz": 0.196, "highest_NQR_line_MHz": 0.148}, "H14": {"Vzz_1e21_V_per_m2": 2.84, "asymmetry": 0.03, "isotope": "2H", "quadrupole_coupling_size_MHz": 0.196, "highest_NQR_line_MHz": 0.148}, "Si1": {"Vzz_1e21_V_per_m2": 4.32, "asymmetry": 0.73}, "Si2": {"Vzz_1e21_V_per_m2": 3.73, "asymmetry": 0.64}, "C1": {"Vzz_1e21_V_per_m2": -1.08, "asymmetry": 0.19}, "C2": {"Vzz_1e21_V_per_m2": 2.32, "asymmetry": 0.09}, "C3": {"Vzz_1e21_V_per_m2": 2.42, "asymmetry": 0.12}, "C4": {"Vzz_1e21_V_per_m2": -1.17, "asymmetry": 0.16}, "C5": {"Vzz_1e21_V_per_m2": -1.18, "asymmetry": 0.18}, "C6": {"Vzz_1e21_V_per_m2": -3.11, "asymmetry": 0.02}, "C7": {"Vzz_1e21_V_per_m2": -1.12, "asymmetry": 0.32}, "C8": {"Vzz_1e21_V_per_m2": -3.01, "asymmetry": 0.06}, "O": {"Vzz_1e21_V_per_m2": 8.58, "asymmetry": 0.19, "Vzz_axis": "at 19° to its shortest bond (to Si)", "isotope": "17O", "quadrupole_coupling_size_MHz": 5.31, "highest_NQR_line_MHz": 1.58}, "S": {"Vzz_1e21_V_per_m2": 16.1, "asymmetry": 0.31, "isotope": "33S", "quadrupole_coupling_size_MHz": 27.1, "highest_NQR_line_MHz": 13.8}}}, "structure": {"cell": {"a": 6.631, "b": 8.067, "c": 11.296, "alpha": 73.63, "beta": 72.96, "gamma": 73.69}, "sites": [["H", "2i", -0.0198, 0.2994, 0.3584], ["H", "2i", 0.0033, 0.3437, 0.5699], ["H", "2i", 0.0733, 0.3712, 0.7774], ["H", "2i", 0.1312, 0.2156, 0.2225], ["H", "2i", 0.1282, 0.0775, 0.3755], ["H", "2i", 0.1325, 0.8929, 0.2128], ["H", "2i", 0.1889, 0.5136, 0.9218], ["H", "2i", 0.1932, 0.8426, 0.0623], ["H", "2i", 0.2125, 0.2853, 0.9889], ["H", "2i", 0.2365, 0.7895, 0.746], ["H", "2i", 0.3402, 0.9745, 0.0906], ["H", "2i", 0.3612, 0.8472, 0.8427], ["H", "2i", 0.3554, 0.4078, 0.0299], ["H", "2i", 0.3443, 0.9813, 0.6909], ["Si", "2i", 0.366, 0.2885, 0.3241], ["Si", "2i", 0.4665, 0.6592, 0.1828], ["C", "2i", 0.1297, 0.2123, 0.3201], ["C", "2i", 0.1637, 0.325, 0.5841], ["C", "2i", 0.202, 0.3401, 0.6968], ["C", "2i", 0.2644, 0.8606, 0.1326], ["C", "2i", 0.302, 0.3914, 0.9519], ["C", "2i", 0.3495, 0.2882, 0.4918], ["C", "2i", 0.37, 0.8447, 0.745], ["C", "2i", 0.4184, 0.3139, 0.6938], ["O", "2i", 0.3411, 0.4946, 0.2412], ["S", "2i", 0.4308, 0.7303, 0.4504]], "relaxed_in": "r²SCAN+rVV10", "starting_structure": "a measured one from the Crystallography Open Database"}, "ground_state": {"method": "r²SCAN+rVV10", "program": "dft", "energy_above_hull_meV_per_atom": 119, "magnetic_order": "none"}, "notes_on_the_results": {"notes": ["By Löwdin's projections, O's p orbital along the axis of Vzz holds 1.57 electrons, and the two across it 1.81 each on average. These counts move charge from anions to cations, so they compare only between sites with like neighbours, and to about 0.03 electron. In our tests such counts followed large changes of a gradient, but not always those of about 10%."]}, "run_times": {"this_property": ["r²SCAN+rVV10 single point with electric field gradients (52 atoms, 90 k-points): 25 s on 16 vCPUs (AMD EPYC).", "r²SCAN+rVV10 single point (52 atoms, 90 k-points): 34 s on 16 vCPUs (AMD EPYC).", "Together these used 16 vCPU-minutes."]}}